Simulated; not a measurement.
{"formula": "ZrVP", "space_group": "Pnma", "property": "optical response and colour of a metal", "method": {"name": "r²SCAN", "program": "dft", "known_error": "In our tests on 21 metals, its reflectance near 633 nm missed the measured one by 4 percentage points in the median, but by 19 to 28 in copper, TiN and AuAl₂, and in an earlier test by 38 in VN."}, "notes": ["The spectrum is that of independent particles, without local fields or spin–orbit coupling. The free electrons' damping isn't calculated, but taken as 0.1 eV. The transitions between bands are smeared by 0.1 eV, and their lifetimes, which would smooth peaks and dips, are left out.", "A reflectance is a flat surface's at normal incidence, and the colour is that of its mirror reflection in daylight. They and ε are means over polarisations. The film is free-standing and has that mean ε, and the sunlight is AM1.5G. The sphere is far smaller than the wavelength, and a value for a range is a mean over photon energy.", "The lowest plasmon is taken as the first energy at which ε₁ rises through zero with an ε₂ under 2, or under 5 if that zero is sharp. The strongest peak of energy loss can lie far higher. Over 8 eV ε₁ often grazes zero, so the plasmon can be many eV wide, and another zero could have counted. Its energy hasn't been tested against measurement."], "values": {"unscreened_plasma_energy_of_free_electrons_eV": 2.77, "least_unscreened_plasma_energy_over_polarisations_eV": 2.62, "polarisation_of_plasmon_and_onset": "none, as they are those of the mean ε", "lowest_plasmon_eV": 20.14, "interband_onset_eV": null, "reflectance_percent": {"450 nm": 50, "550 nm": 51, "633 nm": 54, "650 nm": 54}, "permittivity_at_633_nm": {"ε1": 2.1, "ε2": 22}, "interband_ε2": {"0.5 eV": 68, "0.75 eV": 49, "1 eV": 39, "1.25 eV": 32, "1.5 eV": 26, "2 eV": 22, "3 eV": 17, "5 eV": 11}, "colour_CIELAB": {"L*": 77, "a*": 2, "b*": 2, "C*": 3}, "sunlight_absorbed_by_an_opaque_piece_percent": 43, "daylight_through_a_10_nm_film_percent": 23, "width_of_hyperbolic_range_eV": 0.0, "absorption_of_a_small_sphere_in_water_um2_per_um3": {"400 to 700 nm": 13, "700 to 1350 nm": 4.9}, "mean_interband_ε2_from_800_to_2500_nm": 41}, "structure": {"cell": {"a": 6.611, "b": 3.51, "c": 7.901}, "sites": [["Zr", "4c", 0.0407, 0.25, 0.1691], ["V", "4c", 0.1282, 0.25, 0.557], ["P", "4c", 0.2612, 0.25, 0.8633]], "relaxed_in": "r²SCAN", "starting_structure": "a calculated one from the Materials Project"}, "ground_state": {"method": "r²SCAN", "program": "dft", "energy_above_hull_meV_per_atom": 0, "magnetic_order": "none"}, "notes_on_the_results": {"notes": ["The free electrons' plasma energy is 2.77 eV (2.9 along a, 2.6 along b and 2.8 along c). The mean ε₁ first rises through zero at 0.87 eV, but with an ε₂ of 44 that is too damped to count as a plasmon. The lowest zero that is sharp, or has little loss, is the plasmon at 20.14 eV.", "Up to 8 eV, the mean ε₂ of the transitions between bands has local peaks of 11 at 5.0 eV and 11 at 6.5 eV. It is already over 1 at 0.3 eV, the lowest energy that is looked at, so no onset is given. A clear window, in which it stays under 1 just above the plasmon, is looked for only where the plasmon lies under 5 eV.", "At 633 nm, depending on the polarisation, it reflects 52% along a, 55% along b and 54% along c, a contrast of 3 points.", "Between 0.5 and 5 eV, a small sphere of it in water absorbs with its most prominent peak at 3.73 eV, where its cross-section for each volume is 40 μm² per μm³ and ε is −0.40 + 8.2i for the polarisation that absorbs most. The sphere's plasmon needs ε₁ near −3.5 and a small ε₂.", "From 5.12 eV to 6.63 eV, ε₁ is negative for one polarisation and positive for another, and that is the widest of several such stretches. But to count as hyperbolic it has to be larger in size than ε₂ in both, and no such range is 0.05 eV wide. Within that stretch it comes nearest at 5.72 eV, where ε is −0.61 + 9.2i along a, −1.9 + 9.2i along b and 1.6 + 7.3i along c."]}, "run_times": {"this_property": ["r²SCAN single point with independent-particle optics (12 atoms, 320 k-points, 96 empty bands): 24 min on 4 vCPUs (AMD EPYC)."]}}